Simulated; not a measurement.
{"material": "ZrO2 with Ca on 6.25% of the cation sites and compensating vacancies on 3.12% of the O sites, as a (111) film at +2% biaxial strain", "wanted": "its permittivity, stiffness and piezoelectric constants", "series": ["ZrO2 with n Ca on cation sites and n anion vacancies, in a cell of 32 formula units, as a (111) film at +2% strain: the number n changes", "Fluorite oxides with 2 Ca on cation sites and 2 anion vacancies, in a cell of 32 formula units, as a (111) film at +2% strain: the host changes", "ZrO2 with 2 X on cation sites and 2 anion vacancies, in a cell of 32 formula units, as a (111) film at +2% strain: the element X changes", "ZrO2 with 2 Ca on cation sites and 2 anion vacancies, in a cell of 32 formula units, as a (111) film: the strain changes"], "method": "Plane-wave PAW DFT in our DFT code, at 0 K, in a neutral periodic cell of 32 formula units, Zr30Ca2O62, with a smooth cutoff centred at 570 eV (510 in HSE06). Structures were searched with the learned potential PET-MAD, and relaxed on the forces of r²SCAN+rVV10. The cations are in one fixed quasi-random arrangement. Vacancies and guest anions are on the lowest sites that a search of each stress-free phase found. The search for the tetragonal phase leans against forms in which Hf and Zr lose their eighth bond, so such a form can lie lower. The film is a bulk cell with no surfaces, whose plane is held at this strain from the same composition's stress-free polar phase (positive is tensile). It can stretch and shear out of that plane. The other phases are clamped to that plane, each in the lowest of the orientations that fit it best. One that wasn't found may last in an orientation that fits less well. Values in r²SCAN, PBEsol and LDA are each relaxed again in that functional, on its own lattice. Gaps are between the last filled and the first empty level on four k-points that include Γ, after a search for lower electronic states, and HSE06's are on the r²SCAN+rVV10 structures. Optical permittivities and Born charges are by perturbation theory, on k-points that our DFT code refines. The ions' harmonic response, the stiffness and the Berry phases are by finite differences on the k-point (¼, ¼, ¼).", "definitions": "Permittivities are relative and at fixed strain, stiffnesses are at fixed field, and piezoelectric constants are the proper ones. All are those of one domain, with no part from moving walls, hopping defects or a change of phase. Axes 1, 2 and 3 are x, y and z, which lie along or near each cell's a, b and c. In the polar phase a is the long axis, and c points along the polarisation as counted from the fluorite structure. The tetragonal phase has a cell like the fluorite's, and its fourfold axis is that of its largest shift, which is usually a. d33f is along the normal of the film, with the plane across it clamped. A mean is a third of the trace. Stiffnesses are the slopes of the stress in the strained state, and C13 is that of σ3. The effective polar frequency is that at which one vibration with all the Born charges' strength would give the ions' part of the permittivity. The shifts are means along axis 3, for a field or a strain along it, and linearity is tested only there. Coordinations are Hoppe's effective ones.", "known_errors": ["Mean errors of r²SCAN+rVV10 against measurements at room temperature, with marks that were set beforehand: monoclinic and polar fluorites' static permittivity, 17% on 4 values (mark 25%); bulk yttria-stabilised zirconia's static permittivity, 21% on 4 values (mark 20%) and 44% on 1 change with doping, which misses; doped tetragonal and cubic films' static permittivity, 41% on 6 values (mark 25%), which misses; yttria-stabilised zirconia's optical permittivity, 9% on 1 value (mark 10%).", "For HfO2 and its alloys alone, the sizes were off by these amounts: static permittivity −31 to +145% (8 values).", "For ZrO2 and its alloys alone, the sizes were off by these amounts: static permittivity −11 to +27% (6 values); optical permittivity +9% (1 value).", "Laboratories differ by up to about half on these permittivities. Stiffnesses, piezoelectric constants, strained films and uncompensated vacancies weren't checked against measurements.", "Against denser k-meshes, in one or two doped cells, the semilocal permittivities, stiffnesses and e33 moved by 0.2% at most, and the shears' e by under 2%, but the one k-point splits tetragonal HfO2's two equal principal values by up to 6%.", "In 16 polar cells VASP, along our DFT code's patterns of shifts, differed on average by 2.9% in the ions' part of ε33, 3.7% in e33 and 0.6% in C33.", "In 3 doped hafnias, the standard deviation between two or three quasi-random arrangements was 0 to 2% in the monoclinic phase's mean static permittivity, 1 to 5% in the polar one's, 18 to 39% in the tetragonal one's and 7 to 43% in e33.", "In 5 doped zirconias, the standard deviation between two or three quasi-random arrangements was 0 to 1% in the monoclinic phase's mean static permittivity, 1 to 10% in the polar one's, 2 to 7% in the tetragonal one's and 3 to 32% in e33."], "doubts": ["Some of these results are doubtful; see the notes after them."], "phases": {"polar orthorhombic (Pca2₁)": {"not_found": "It relaxed to a structure nearer to the tetragonal phase. It ended 0.30 Å rms from the pure tetragonal phase, with 1 atom over 0.7 Å from its sites, and 23% of the way to the antipolar phase."}, "tetragonal (P4₂/nmc)": {"orientation": "It has its fourfold axis at about 55° to the film's normal.", "mean_static_permittivity": {"r²SCAN+rVV10": 33.4, "r²SCAN": 33.9, "PBEsol": 35.7}, "static_permittivity_normal_to_the_film": {"r²SCAN+rVV10": 26.3, "r²SCAN": 27.1, "PBEsol": 27.8}, "static_permittivity's_principal_values": {"r²SCAN+rVV10": [23.9, 28.6, 47.8], "r²SCAN": [24.5, 29.1, 48.1], "PBEsol": [25.8, 30.2, 51.2]}, "mean_optical_permittivity": {"r²SCAN+rVV10": 4.92, "r²SCAN": 4.9, "PBEsol": 5.36}, "gap_eV": {"r²SCAN+rVV10": 4.38, "r²SCAN": 4.4, "PBEsol": 3.87, "HSE06": 5.5}, "lattice_constants_A": {"r²SCAN+rVV10": [5.143, 5.159, 5.192], "r²SCAN": [5.153, 5.173, 5.209], "PBEsol": [5.13, 5.148, 5.174]}, "share_of_Hf_and_Zr_with_eight_bonds_of_those_that_vacancies_allow": {"r²SCAN+rVV10": 0.4, "r²SCAN": 0.36, "PBEsol": 0.36}, "no_value": {"LDA": "Its stress-free polar phase wasn't found, so the film has no plane."}, "what_explains_them_in_r²SCAN+rVV10": {"angles_deg": [90.9, 92.5, 92.4], "volume_per_cation_site_A3": 34.37, "density_g_per_cm3": 5.751, "by_element": {"Ca": {"coordination": 7.0, "bond_A": 2.388, "bader_charge_e": 1.6, "mean_born_charge_e": 2.52, "shift_against_O_pm_per_MV_per_cm": 0.79}, "Zr": {"coordination": 6.5, "bond_A": 2.15, "bader_charge_e": 2.69, "mean_born_charge_e": 5.34, "shift_against_O_pm_per_MV_per_cm": 0.77}, "O": {"coordination": 3.4, "bond_A": 2.161, "bader_charge_e": -1.35, "mean_born_charge_e": -2.66}}, "mean_stress_in_the_plane_GPa": 3.4, "anions'_mean_tetragonal_shift_along_a_b_c_A": [0.01, 0.05, 0.23], "vacancies'_and_guest_anions'_sites": [{"what": "anion vacancy", "bonded_sites": ["Ca", "Zr", "Zr", "Zr"], "nearest_dopant_A": 2.0, "nearest_vacancy_A": 5.9}, {"what": "anion vacancy", "bonded_sites": ["Zr", "Zr", "Zr", "Zr"], "nearest_dopant_A": 4.4, "nearest_vacancy_A": 5.9}], "effective_polar_frequency_per_cm": 248, "ions'_part_of_the_permittivity_33": {"linear": 19.8, "between fields of ±1 MV/cm": 19.8}}}, "monoclinic (P2₁/c)": {"orientation": "It has its long axis (when stress-free) at about 55° to the film's normal, its twofold axis at about 55° to the film's normal and the normal within its obtuse angle.", "mean_static_permittivity": {"r²SCAN+rVV10": 20.9, "r²SCAN": 21.3, "PBEsol": 21.7}, "static_permittivity_normal_to_the_film": {"r²SCAN+rVV10": 21.2, "r²SCAN": 21.6, "PBEsol": 22.0}, "static_permittivity's_principal_values": {"r²SCAN+rVV10": [18.5, 21.7, 22.6], "r²SCAN": [18.3, 22.2, 23.3], "PBEsol": [18.7, 22.7, 23.7]}, "mean_optical_permittivity": {"r²SCAN+rVV10": 4.89, "r²SCAN": 4.85, "PBEsol": 5.31}, "gap_eV": {"r²SCAN+rVV10": 3.79, "r²SCAN": 3.9, "PBEsol": 3.43, "HSE06": 4.93}, "lattice_constants_A": {"r²SCAN+rVV10": [5.151, 5.339, 5.015], "r²SCAN": [5.174, 5.347, 5.027], "PBEsol": [5.138, 5.33, 4.999]}, "no_value": {"LDA": "Its stress-free polar phase wasn't found, so the film has no plane."}, "what_explains_them_in_r²SCAN+rVV10": {"angles_deg": [90.8, 94.5, 90.3], "volume_per_cation_site_A3": 34.37, "density_g_per_cm3": 5.751, "by_element": {"Ca": {"coordination": 5.8, "bond_A": 2.271, "bader_charge_e": 1.57, "mean_born_charge_e": 2.51, "shift_against_O_pm_per_MV_per_cm": 0.37}, "Zr": {"coordination": 6.5, "bond_A": 2.135, "bader_charge_e": 2.67, "mean_born_charge_e": 5.26, "shift_against_O_pm_per_MV_per_cm": 0.64}, "O": {"coordination": 3.3, "bond_A": 2.138, "bader_charge_e": -1.34, "mean_born_charge_e": -2.63}}, "mean_stress_in_the_plane_GPa": -1.6, "vacancies'_and_guest_anions'_sites": [{"what": "anion vacancy", "bonded_sites": ["Ca", "Zr", "Zr"], "nearest_dopant_A": 2.0, "nearest_vacancy_A": 5.9}, {"what": "anion vacancy", "bonded_sites": ["Ca", "Zr", "Zr"], "nearest_dopant_A": 2.0, "nearest_vacancy_A": 5.9}], "effective_polar_frequency_per_cm": 332, "ions'_part_of_the_permittivity_33": {"linear": 16.7, "between fields of ±1 MV/cm": 16.8}}}}, "changes": {"from": "ZrO2 with Ca on 6.25% of the cation sites and compensating vacancies on 3.12% of the O sites, as a (111) film at 0% biaxial strain", "the tetragonal phase's static permittivity normal to the film, with its fourfold axis at about 55° to the film's normal": {"r²SCAN+rVV10": -11.1, "r²SCAN": -11.6, "PBEsol": -11.9, "methods_agree_on_the_sign": "yes", "note": "In at least one method the other case's tetragonal cell is far from its pure phase."}}, "r²SCAN+rVV10_structure_of_the_tetragonal_phase": {"cell_A": [[10.286, -0.075, -0.096], [-0.364, 10.311, -0.096], [-0.364, -0.075, 10.377]], "fractional_positions": {"Ca": "0.9888 0.9983 0.9917; 0.5090 0.2405 0.2426", "Zr": "0.9991 0.0147 0.4971; 0.2521 0.9819 0.2597; 0.2608 0.0023 0.7617; 0.4918 0.9824 0.0188; 0.5027 0.9853 0.5005; 0.7621 0.0190 0.2416; 0.7613 0.9847 0.7424; 0.9994 0.2692 0.2599; 0.0118 0.2696 0.7314; 0.2659 0.2554 0.9898; 0.2631 0.2429 0.4783; 0.4827 0.2620 0.7378; 0.7573 0.2601 0.0013; 0.7385 0.2326 0.5139; 0.0011 0.4998 0.9877; 0.9999 0.5094 0.4969; 0.2522 0.4957 0.2543; 0.2517 0.5102 0.7642; 0.5087 0.5006 0.0108; 0.5132 0.4754 0.4815; 0.7596 0.5155 0.2473; 0.7470 0.4963 0.7496; 0.9888 0.7703 0.2637; 0.0093 0.7697 0.7342; 0.2358 0.7486 0.9954; 0.2596 0.7421 0.4932; 0.5059 0.7452 0.2564; 0.4936 0.7486 0.7642; 0.7598 0.7453 0.9935; 0.7371 0.7329 0.5155", "O": "0.1281 0.1223 0.3302; 0.1049 0.1761 0.5789; 0.1361 0.1349 0.8510; 0.3218 0.0968 0.1136; 0.3780 0.1054 0.3920; 0.3506 0.1345 0.6375; 0.4137 0.1279 0.8837; 0.6280 0.1295 0.0897; 0.6374 0.0984 0.3812; 0.6141 0.1117 0.6385; 0.8896 0.1351 0.1413; 0.8817 0.1577 0.3929; 0.8748 0.1206 0.6440; 0.8088 0.1102 0.8892; 0.1543 0.3295 0.1474; 0.1317 0.3824 0.4004; 0.1112 0.4210 0.6498; 0.1272 0.3782 0.8937; 0.3999 0.3589 0.0917; 0.3763 0.3669 0.3545; 0.3758 0.3792 0.6041; 0.3694 0.3777 0.8517; 0.6512 0.3976 0.1269; 0.6455 0.3648 0.3911; 0.6241 0.3617 0.6337; 0.6206 0.3519 0.8827; 0.9006 0.3742 0.0996; 0.8972 0.4139 0.3407; 0.8756 0.3727 0.5919; 0.8751 0.3655 0.8447; 0.1525 0.5931 0.0915; 0.1294 0.6294 0.3419; 0.1039 0.6698 0.5883; 0.1135 0.6282 0.8451; 0.4023 0.5915 0.1646; 0.3781 0.6139 0.4079; 0.3524 0.6413 0.6595; 0.3722 0.6270 0.9116; 0.6319 0.6499 0.1102; 0.6280 0.6100 0.3577; 0.6143 0.6080 0.6095; 0.6164 0.6139 0.8553; 0.8924 0.6285 0.1432; 0.8775 0.6537 0.4002; 0.8667 0.6228 0.6517; 0.8594 0.6048 0.9013; 0.1204 0.8649 0.1430; 0.1266 0.8801 0.4026; 0.1084 0.9257 0.6490; 0.1318 0.8706 0.8828; 0.3731 0.8473 0.1153; 0.3728 0.8602 0.3602; 0.3693 0.8825 0.6141; 0.3745 0.8746 0.8663; 0.6027 0.9028 0.1748; 0.6112 0.8472 0.4167; 0.6224 0.8556 0.6575; 0.6219 0.8783 0.9103; 0.8531 0.8738 0.1172; 0.8810 0.9080 0.3546; 0.8695 0.8761 0.6001; 0.8700 0.8551 0.8490"}}, "notes_on_the_results": {"doubts": ["In every method the tetragonal cell has distorted with the cell's own period, and only 36 to 40% of the Hf and Zr that could have eight bonds keep them. That can halve its permittivity."]}, "run_times": ["one phase's search with PET-MAD, and its r²SCAN+rVV10 relaxations in our DFT code, 3 runs (94 atoms): 1,178 to 1,418 s each on 4 vCPUs (AMD EPYC).", "one phase's search with PET-MAD, and its r²SCAN+rVV10 relaxations in our DFT code, 3 runs (94 atoms): 2,084 to 2,587 s each on 8 vCPUs (AMD EPYC).", "one phase's r²SCAN+rVV10 relaxations in our DFT code as a clamped film, with starts and steps from PET-MAD, 3 runs (94 atoms): 139 to 780 s each on 8 vCPUs (AMD EPYC, Intel Xeon).", "r²SCAN+rVV10 relaxations and responses to fields and strains, for 2 phases, in our DFT code (94 atoms): 2,454 s on 16 vCPUs (Intel Xeon).", "the phases relaxed again in r²SCAN, in our DFT code, with steps from PET-MAD (94 atoms): 151 s on 8 vCPUs (Intel Xeon).", "r²SCAN relaxations and responses to fields and strains, for 2 phases, in our DFT code (94 atoms): 651 s on 16 vCPUs (Intel Xeon).", "the phases relaxed again in PBEsol, in our DFT code, with steps from PET-MAD (94 atoms): 108 s on 8 vCPUs (Intel Xeon).", "PBEsol relaxations and responses to fields and strains, for 2 phases, in our DFT code (94 atoms): 472 s on 16 vCPUs (Intel Xeon).", "the phases relaxed again in LDA, in our DFT code, with steps from PET-MAD (94 atoms): 90 s on 8 vCPUs (AMD EPYC).", "HSE06 single points in our DFT code, with a search for lower electronic states (94 atoms): 18 s on one H100."]}